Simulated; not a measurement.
{"formula": "Sc6FeS2", "space_group": "P-62m", "property": "electric field gradients and quadrupole couplings", "method": {"name": "r²SCAN", "program": "dft", "known_error": "In our tests on 74 crystals, none a known magnet or with a U, 83 quadrupole couplings lay typically 10% from the measured ones, but small ones can be far off, and in four salts with nearly degenerate d orbitals Fe's Mössbauer splittings were mostly 1.6 to 3 times too large."}, "notes": ["The gradients are for atoms at rest. Vzz is the tensor's principal value of largest size. A coupling is the size of eQVzz/h, for the isotope's tabulated quadrupole moment Q (Stone, IAEA, INDC(NDS)-0833, 2021). A site's number counts its element's sites in the structure's order.", "The gradients are those of the magnetic state, whose order, uneven filling of the orbitals or slight distortion can give a site a gradient or an asymmetry that the structure's symmetry forbids. Where it makes a site's atoms differ, the largest is given. An NQR line leaves out the hyperfine field of that order, which would split it.", "The remaining notes are on the crystal's structure and ground state.", "r²SCAN can give a metal moments that are too large, or that the real one lacks, and can choose the wrong order."], "caution": "Some of these results are doubtful; see the notes after them.", "values": {"sites": {"Sc1": {"Vzz_1e21_V_per_m2": -4.2, "asymmetry": 0.02, "Vzz_axis": "at right angles to c (towards a neighbouring Fe)", "isotope": "45Sc", "quadrupole_coupling_size_MHz": 22.3, "highest_NQR_line_MHz": 4.78}, "Sc2": {"Vzz_1e21_V_per_m2": -2.87, "asymmetry": 0.09, "Vzz_axis": "along c", "isotope": "45Sc", "quadrupole_coupling_size_MHz": 15.3, "highest_NQR_line_MHz": 3.27}, "Fe": {"Vzz_1e21_V_per_m2": 1.9, "asymmetry": 0.0}, "S": {"Vzz_1e21_V_per_m2": -1.4, "asymmetry": 0.0, "isotope": "33S", "quadrupole_coupling_size_MHz": 2.35, "highest_NQR_line_MHz": 1.17}}}, "structure": {"cell": {"a": 7.241, "c": 3.7}, "sites": [["Sc", "3f", 0.4047, 0, 0], ["Sc", "3g", 0.7502, 0, 0.5], ["Fe", "1a", 0, 0, 0], ["S", "2d", "1/3", "2/3", 0.5]], "relaxed_in": "r²SCAN", "starting_structure": "a calculated one from the Alexandria database"}, "ground_state": {"method": "r²SCAN", "program": "dft", "energy_above_hull_meV_per_atom": 154, "magnetic_order": "ferromagnetic"}, "notes_on_the_results": {"notes": ["At Fe and S, a coarser mesh of k-points may change the gradient by up to a quarter, or by 0.04 × 10²¹ V/m² where it is small."]}, "run_times": {"this_property": ["r²SCAN single point with electric field gradients, 2 runs (9 atoms, spin-polarised): 63 s (1,377 k-points) and 2.2 min (3,168 k-points) on 16 vCPUs."]}}